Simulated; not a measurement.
{"material": "amorphous Al₄₄Ta₃₉Hf₁₇ oxide", "nominal_atomic_percent": {"Al": 14.79, "Hf": 5.71, "O": 66.39, "Ta": 13.11}, "how_its_cells_were_made": "The learned potential PET-MAD-S 1.6 cooled 6 melts of about 101 atoms (starting temperature 3800 to 4500 K) at 83 to 98 K/ps, with its pressure corrected to DFT's, to 45% of their starting temperature, and then to 300 K in a few ps. VASP, in r²SCAN+rVV10 without spin, then relaxed each glass's atoms and volume at 0 K. Springs kept the hot anions from pairing. So fast a quench leaves more disorder than a real glass has, and the composition may really crystallise or unmix.", "cell": "Number 1 of 6. One cell's values scatter about the glass's.", "atoms_in_the_cell": {"Al": 15, "Hf": 6, "O": 67, "Ta": 13}, "structure": {"method": "A learned potential's quench, last relaxed in r²SCAN+rVV10 by our DFT code.", "cubic_cell_side_angstrom": 10.75, "positions_angstrom": {"Al": [[9.47, 8.99, 4.2], [2.97, 8.09, 5.7], [9.8, 5.28, 2.18], [9.81, 8.79, 9.0], [7.69, 3.86, 4.67], [1.29, 6.36, 3.25], [5.73, 8.45, 2.48], [8.67, 2.86, 2.14], [1.4, 10.7, 4.43], [4.48, 9.97, 4.51], [3.74, 3.88, 8.34], [9.25, 6.0, 5.18], [2.36, 0.23, 10.14], [6.12, 1.92, 7.1], [7.0, 5.67, 1.9]], "Hf": [[0.4, 2.48, 9.01], [1.16, 5.77, 7.01], [3.99, 3.84, 2.4], [0.24, 2.98, 5.57], [2.78, 9.12, 1.89], [6.52, 7.25, 5.13]], "O": [[1.88, 6.74, 5.08], [2.41, 7.59, 7.31], [3.37, 9.87, 8.71], [5.47, 0.26, 7.84], [7.16, 0.48, 0.1], [2.27, 3.66, 9.32], [4.4, 7.77, 1.47], [9.26, 1.76, 9.39], [7.45, 5.48, 5.35], [1.56, 0.04, 2.59], [1.51, 7.91, 2.57], [4.71, 4.18, 4.3], [7.61, 0.88, 6.46], [9.19, 9.38, 10.6], [8.56, 7.7, 4.89], [0.41, 1.53, 4.12], [9.6, 9.28, 2.52], [6.56, 2.75, 5.51], [2.77, 9.35, 4.34], [7.13, 8.84, 1.4], [5.14, 0.74, 5.08], [9.43, 1.22, 1.66], [1.08, 6.28, 9.02], [1.07, 1.31, 0.16], [4.66, 4.99, 9.33], [3.17, 4.69, 0.7], [3.78, 0.38, 0.42], [8.62, 6.36, 1.24], [2.27, 2.74, 2.24], [2.06, 1.12, 8.56], [6.72, 8.85, 9.51], [2.78, 5.35, 3.19], [4.38, 6.94, 5.25], [6.42, 6.49, 0.03], [4.59, 10.04, 2.6], [10.72, 3.94, 10.3], [5.08, 2.11, 2.59], [10.2, 6.38, 6.57], [9.04, 7.24, 9.27], [10.33, 3.46, 2.29], [8.43, 10.4, 4.65], [8.99, 9.6, 7.7], [7.96, 3.39, 0.6], [10.31, 6.06, 3.7], [4.28, 2.38, 7.45], [10.47, 1.42, 6.92], [8.08, 2.32, 3.72], [4.34, 7.69, 9.26], [0.45, 3.8, 7.47], [6.27, 8.04, 6.98], [5.97, 9.02, 4.25], [8.05, 4.56, 2.87], [6.42, 6.87, 3.06], [10.74, 9.77, 5.21], [0.66, 5.67, 1.46], [1.64, 4.26, 5.22], [3.29, 4.93, 6.98], [6.86, 2.85, 8.37], [9.41, 4.04, 5.22], [2.02, 9.34, 0.02], [2.32, 0.75, 5.81], [4.05, 9.49, 6.37], [7.0, 0.34, 2.58], [5.55, 2.3, 10.72], [0.7, 9.02, 8.69], [5.42, 4.95, 1.5], [2.6, 6.84, 10.69]], "Ta": [[5.4, 0.92, 1.2], [0.75, 1.77, 2.05], [4.48, 6.1, 0.05], [2.27, 8.06, 9.19], [8.52, 10.29, 1.42], [7.51, 2.22, 9.98], [9.34, 0.03, 6.4], [5.39, 9.03, 8.25], [7.88, 7.65, 10.64], [3.45, 0.56, 7.28], [6.94, 0.98, 4.48], [3.43, 5.24, 5.07], [1.45, 5.08, 10.55]]}}, "density": {"method": "The volume that VASP's r²SCAN+rVV10 gave after the learned potential's quench.", "known_error": "It was 4% from the measured density (root mean square) in 45 oxide glasses and dense films.", "g_per_cm3": 6.55}, "thermal_conductivity": {"method": "Calculated by the harmonic theory of Allen and Feldman, in r²SCAN+rVV10 without spin, by our plane-wave PAW DFT code. That relaxed the cell's atoms again at its volume, to 0.003 eV/Å, and found its force constants by perturbation theory, at 500 eV and Γ. They were interpolated to 4×4×4 wavevectors, with the long-ranged forces of the Born charges. A mode's diffusivity sums its couplings to the others by the heat flux, and we gave that sum's delta function a Gaussian's standard deviation of 1.3 meV, which is four spacings of the lower half of the modes. The modes have Bose–Einstein statistics, and the structure is frozen at every temperature. Anharmonicity, the long free paths of sound waves, any electrons' heat and a film's interfaces are left out.", "known_error": "It usually reads low, and it failed its check on films. For about 55 bulk oxide glasses at room temperature, it gave a median 0.8 of the measured value, and 0.65 to 1.1 for eight in ten. About a quarter of those were measured as diffusivities, which we multiplied by our own heat capacities. For 19 oxide and nitride films the median was 0.8 too, but that range was 0.5 to 1.6, and it predicted the changes between one laboratory's films no better than assuming none. In–Zn and In–Ga–Zn oxides read 0.45 to 0.75, and no oxide of Hf or Zr could be checked. Other temperatures are nearly unchecked, and the cold values can be much lower still, as Si₃N₄'s was at 100 K.", "at_300_k_w_per_m_k": 0.743, "along_x_y_and_z_at_300_k_w_per_m_k": [0.742, 0.715, 0.773], "by_temperature_w_per_m_k": {"100 K": 0.321, "150 K": 0.468, "200 K": 0.585, "250 K": 0.675, "300 K": 0.743, "400 K": 0.834, "500 K": 0.887, "600 K": 0.921}}, "dielectric_response": {"method": "Perturbation theory in r²SCAN+rVV10 by our DFT code, on a shifted 2×2×2 mesh, with the ions' part from the harmonic modes at Γ. One soft mode can dominate that part in a cell.", "known_error": "These weren't themselves checked against measurements. In 356 oxide cells both constants were a median 2% above those of a method in VASP, whose static constant erred by about 25% against measured oxides. That one was 1.6 to 1.8 times too high for five of nine films with much La or Zr, and only 0.4 to 0.6 of the four highest measured constants, those of Nb₂O₅, SrTa₂O₆, LaLuO₃ and a bismuth borate.", "electronic_dielectric_constant": 3.7, "static_dielectric_constant": 12.7, "mean_born_charges_e": {"Al": 3.12, "Hf": 4.96, "O": -2.19, "Ta": 5.38}}, "run_times": ["r²SCAN+rVV10 relaxation, perturbation theory with a field and Allen–Feldman sums in our DFT code (101 atoms): 556 s on 16 vCPUs (AMD EPYC)."]}